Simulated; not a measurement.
{"formula": "BaBe(PO4)F", "space_group": "Cc", "property": "infrared spectrum", "method": {"name": "r²SCAN, from the harmonic vibrations at Γ and the Born charges", "program": "dft", "known_error": "In our tests of r²SCAN on 200 measured infrared and Raman lines of 41 crystals, half of the frequencies were within 1.6% and nine in ten within 7%, soft ones worst, but no intensity was compared with a measurement."}, "notes": ["By symmetry, the optical modes are 22A′ + 23A″, seen in both Raman and infrared spectra.", "Only a few kinds of bond are examined in naming a mode's motion, so it may also stretch others.", "The lines are at their harmonic, transverse frequencies. Stability away from Γ wasn't calculated. Intensities are areas, averaged over directions and for a mole of the formula as it's written. A relative one has the largest as 100. Brackets give the direction of the field that is absorbed. Only the main shares of the kinetic energy are given.", "The remaining notes are on the crystal's structure and ground state.", "The gap in r²SCAN is typically 20 to 30% too narrow, by our tests."], "caution": "Some of these results are doubtful; see the notes after them.", "values": {"infrared_active_lines": 45, "strongest_line_cm-1": 1015, "its_intensity_km_per_mol": 602, "total_intensity_km_per_mol": 4937, "highest_polar_longitudinal_frequency_cm-1": 1155, "lines": [{"frequency_cm-1": 70, "symmetry": "A″ (∥ b)", "relative_intensity": 0, "raman_active": true, "kinetic_energy": "O 41%, Ba 38%"}, {"frequency_cm-1": 72, "symmetry": "A′ (⊥ b)", "relative_intensity": 4, "raman_active": true, "kinetic_energy": "Ba 87%"}, {"frequency_cm-1": 85, "symmetry": "A″ (∥ b)", "relative_intensity": 0, "raman_active": true, "kinetic_energy": "Ba 88%"}, {"frequency_cm-1": 96, "symmetry": "A′ (⊥ b)", "relative_intensity": 15, "raman_active": true, "kinetic_energy": "Ba 57%, O 24%"}, {"frequency_cm-1": 100, "symmetry": "A″ (∥ b)", "relative_intensity": 13, "raman_active": true, "kinetic_energy": "Ba 47%, O 35%"}, {"frequency_cm-1": 116, "symmetry": "A′ (⊥ b)", "relative_intensity": 21, "raman_active": true, "kinetic_energy": "Ba 45%, O 34%"}, {"frequency_cm-1": 122, "symmetry": "A″ (∥ b)", "relative_intensity": 6, "raman_active": true, "kinetic_energy": "Ba 65%, O 22%"}, {"frequency_cm-1": 135, "symmetry": "A′ (⊥ b)", "relative_intensity": 0, "raman_active": true, "kinetic_energy": "O 51%, F 24%, P 22%"}, {"frequency_cm-1": 175, "symmetry": "A″ (∥ b)", "relative_intensity": 2, "raman_active": true, "kinetic_energy": "F 52%, O 40%"}, {"frequency_cm-1": 187, "symmetry": "A′ (⊥ b)", "relative_intensity": 2, "raman_active": true, "kinetic_energy": "O 76%, F 15%"}, {"frequency_cm-1": 188, "symmetry": "A″ (∥ b)", "relative_intensity": 2, "raman_active": true, "kinetic_energy": "O 59%, F 32%"}, {"frequency_cm-1": 201, "symmetry": "A′ (⊥ b)", "relative_intensity": 2, "raman_active": true, "kinetic_energy": "F 49%, O 46%"}, {"frequency_cm-1": 226, "symmetry": "A″ (∥ b)", "relative_intensity": 0, "raman_active": true, "kinetic_energy": "O 56%, F 35%"}, {"frequency_cm-1": 226, "symmetry": "A′ (⊥ b)", "relative_intensity": 0, "raman_active": true, "kinetic_energy": "F 47%, O 43%"}, {"frequency_cm-1": 246, "symmetry": "A″ (∥ b)", "relative_intensity": 1, "raman_active": true, "kinetic_energy": "O 56%, F 37%"}, {"frequency_cm-1": 262, "symmetry": "A′ (⊥ b)", "relative_intensity": 5, "raman_active": true, "kinetic_energy": "O 68%, F 23%"}, {"frequency_cm-1": 290, "symmetry": "A′ (⊥ b)", "relative_intensity": 3, "raman_active": true, "kinetic_energy": "O 53%, F 38%"}, {"frequency_cm-1": 299, "symmetry": "A″ (∥ b)", "relative_intensity": 0, "raman_active": true, "kinetic_energy": "O 45%, F 27%, P 22%"}, {"frequency_cm-1": 328, "symmetry": "A″ (∥ b)", "relative_intensity": 0, "raman_active": true, "kinetic_energy": "O 71%"}, {"frequency_cm-1": 359, "symmetry": "A″ (∥ b)", "relative_intensity": 0, "raman_active": true, "kinetic_energy": "O 53%, F 34%"}, {"frequency_cm-1": 399, "symmetry": "A′ (⊥ b)", "relative_intensity": 4, "raman_active": true, "kinetic_energy": "O 56%, F 24%"}, {"frequency_cm-1": 436, "symmetry": "A′ (⊥ b)", "relative_intensity": 3, "raman_active": true, "kinetic_energy": "O 74%"}, {"frequency_cm-1": 455, "symmetry": "A′ (⊥ b)", "relative_intensity": 11, "raman_active": true, "kinetic_energy": "O 85%"}, {"frequency_cm-1": 464, "symmetry": "A″ (∥ b)", "relative_intensity": 9, "raman_active": true, "kinetic_energy": "O 78%"}, {"frequency_cm-1": 491, "symmetry": "A″ (∥ b)", "relative_intensity": 3, "raman_active": true, "kinetic_energy": "O 79%"}, {"frequency_cm-1": 534, "symmetry": "A″ (∥ b)", "relative_intensity": 3, "raman_active": true, "kinetic_energy": "O 62%, Be 21%"}, {"frequency_cm-1": 563, "symmetry": "A″ (∥ b)", "relative_intensity": 3, "raman_active": true, "kinetic_energy": "O 72%"}, {"frequency_cm-1": 581, "symmetry": "A′ (⊥ b)", "relative_intensity": 44, "raman_active": true, "kinetic_energy": "O 71%, P 19%"}, {"frequency_cm-1": 583, "symmetry": "A′ (⊥ b)", "relative_intensity": 17, "raman_active": true, "kinetic_energy": "O 72%, P 17%"}, {"frequency_cm-1": 608, "symmetry": "A″ (∥ b)", "relative_intensity": 12, "raman_active": true, "kinetic_energy": "O 64%, P 19%"}, {"frequency_cm-1": 613, "symmetry": "A′ (⊥ b)", "relative_intensity": 7, "raman_active": true, "kinetic_energy": "O 62%, F 16%, P 16%"}, {"frequency_cm-1": 757, "symmetry": "A″ (∥ b)", "relative_intensity": 72, "raman_active": true, "kinetic_energy": "Be 77%", "motion": "stretches Be–F"}, {"frequency_cm-1": 763, "symmetry": "A′ (⊥ b)", "relative_intensity": 39, "raman_active": true, "kinetic_energy": "Be 73%, O 16%", "motion": "stretches Be–F"}, {"frequency_cm-1": 773, "symmetry": "A′ (⊥ b)", "relative_intensity": 48, "raman_active": true, "kinetic_energy": "Be 75%, O 19%"}, {"frequency_cm-1": 784, "symmetry": "A′ (⊥ b)", "relative_intensity": 73, "raman_active": true, "kinetic_energy": "Be 75%, O 19%"}, {"frequency_cm-1": 797, "symmetry": "A″ (∥ b)", "relative_intensity": 4, "raman_active": true, "kinetic_energy": "Be 57%, O 37%"}, {"frequency_cm-1": 799, "symmetry": "A″ (∥ b)", "relative_intensity": 5, "raman_active": true, "kinetic_energy": "Be 66%, O 29%"}, {"frequency_cm-1": 986, "symmetry": "A′ (⊥ b)", "relative_intensity": 2, "raman_active": true, "kinetic_energy": "O 98%", "motion": "stretches P–O"}, {"frequency_cm-1": 1001, "symmetry": "A″ (∥ b)", "relative_intensity": 25, "raman_active": true, "kinetic_energy": "O 74%, P 15%", "motion": "stretches P–O"}, {"frequency_cm-1": 1005, "symmetry": "A′ (⊥ b)", "relative_intensity": 98, "raman_active": true, "kinetic_energy": "O 59%, P 41%", "motion": "stretches P–O"}, {"frequency_cm-1": 1015, "symmetry": "A′ (⊥ b)", "relative_intensity": 100, "raman_active": true, "kinetic_energy": "O 59%, P 41%", "motion": "stretches P–O"}, {"frequency_cm-1": 1029, "symmetry": "A″ (∥ b)", "relative_intensity": 47, "raman_active": true, "kinetic_energy": "O 65%, P 27%", "motion": "stretches P–O"}, {"frequency_cm-1": 1085, "symmetry": "A″ (∥ b)", "relative_intensity": 31, "raman_active": true, "kinetic_energy": "O 58%, P 41%", "motion": "stretches P–O"}, {"frequency_cm-1": 1102, "symmetry": "A′ (⊥ b)", "relative_intensity": 60, "raman_active": true, "kinetic_energy": "O 58%, P 42%", "motion": "stretches P–O"}, {"frequency_cm-1": 1116, "symmetry": "A″ (∥ b)", "relative_intensity": 25, "raman_active": true, "kinetic_energy": "O 59%, P 40%", "motion": "stretches P–O"}]}, "structure": {"cell": {"a": 6.888, "b": 6.891, "c": 9.053, "beta": 111.98}, "sites": [["Ba", "4a", 0, 0.1255, 0], ["Be", "4a", 0.0933, 0.3831, 0.6643], ["P", "4a", 0.4303, 0.1362, 0.8349], ["O", "4a", 0.0075, 0.4354, 0.8029], ["O", "4a", 0.0871, 0.2067, 0.3406], ["O", "4a", 0.2148, 0.1767, 0.7023], ["O", "4a", 0.3985, 0.1256, 0.9951], ["F", "4a", 0.2468, 0.4558, 0.153]], "relaxed_in": "r²SCAN", "starting_structure": "a measured one from the Crystallography Open Database"}, "ground_state": {"method": "r²SCAN", "program": "dft", "energy_above_hull_meV_per_atom": 0, "magnetic_order": "none"}, "notes_on_the_results": {"notes": ["The second strongest line, at 1005 cm⁻¹, is 98% as strong as the strongest, so a small error could make them change places.", "The Born charges, as means over directions and each element's atoms, are 2.73 for Ba, 1.91 for Be, 3.35 for P, −1.70 for O and −1.18 for F. A line's dipole needn't follow from the mean Born charges, since their principal values run from −2.50 to −1.12 for O.", "The remaining notes are on the crystal's structure and ground state.", "The crystal's relaxation began in space group P1 with 16 atoms in the primitive cell, and ended within 0.03 Å of the higher symmetry of space group Cc."]}, "run_times": {"this_property": ["r²SCAN DFPT Γ-point phonons, permittivity and Born charges with their ground state (16 atoms, 48 k-points, further k-points of its own for the field's response): 37 s on 16 vCPUs (AMD EPYC)."]}}